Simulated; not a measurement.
{"formula": "Sr2LaSnSe5", "space_group": "Cmc2_1", "property": "electric field gradients and quadrupole couplings", "method": {"name": "r²SCAN+rVV10", "program": "dft", "known_error": "In our tests on 74 crystals, 83 quadrupole couplings of various elements lay typically 10% from the measured ones, and within 25% four times in five, though small ones can be far off."}, "notes": ["The gradients are for atoms at rest. Vzz is the tensor's principal value of largest size. A coupling is the size of eQVzz/h, for the isotope's tabulated quadrupole moment Q (Stone, IAEA, INDC(NDS)-0833, 2021). A site's number counts its element's sites in the structure's order.", "Spin–orbit coupling is left out, which can move the gradients at and beside Sn. In our tests it moved some heavy elements' by next to nothing, and Bi's in Bi₂Se₃ by over half."], "caution": "Some of these results are doubtful; see the notes after them.", "values": {"sites": {"Sr1": {"Vzz_1e21_V_per_m2": -2.63, "asymmetry": 0.92, "isotope": "87Sr", "quadrupole_coupling_size_MHz": 19.4, "highest_NQR_line_MHz": 3.0}, "Sr2": {"Vzz_1e21_V_per_m2": -2.95, "asymmetry": 0.17, "isotope": "87Sr", "quadrupole_coupling_size_MHz": 21.8, "highest_NQR_line_MHz": 3.62}, "La": {"Vzz_1e21_V_per_m2": -3.61, "asymmetry": 0.78, "Vzz_axis": "along a", "isotope": "139La", "quadrupole_coupling_size_MHz": 18.0, "highest_NQR_line_MHz": 3.6}, "Sn": {"Vzz_1e21_V_per_m2": 15.1, "asymmetry": 0.94}, "Se1": {"Vzz_1e21_V_per_m2": 25.7, "asymmetry": 0.66}, "Se2": {"Vzz_1e21_V_per_m2": -3.41, "asymmetry": 0.36}, "Se3": {"Vzz_1e21_V_per_m2": 13.2, "asymmetry": 0.19}, "Se4": {"Vzz_1e21_V_per_m2": 2.01, "asymmetry": 0.01}, "Se5": {"Vzz_1e21_V_per_m2": 27.3, "asymmetry": 0.36}}}, "structure": {"cell": {"a": 4.456, "b": 18.271, "c": 12.816}, "sites": [["Sr", "4a", 0, 0.1116, 0], ["Sr", "4a", 0, 0.1314, 0.3772], ["La", "4a", 0, 0.2134, 0.6713], ["Sn", "4a", 0, 0.465, 0.2296], ["Se", "4a", 0, 0.0489, 0.62], ["Se", "4a", 0, 0.2852, 0.0147], ["Se", "4a", 0, 0.3202, 0.3238], ["Se", "4a", 0, 0.3727, 0.6854], ["Se", "4a", 0, 0.4923, 0.9226]], "relaxed_in": "r²SCAN+rVV10", "starting_structure": "a calculated one from the Alexandria database"}, "ground_state": {"method": "r²SCAN+rVV10", "program": "dft", "energy_above_hull_meV_per_atom": 100, "magnetic_order": "none"}, "notes_on_the_results": {"notes": ["At Sr1, Sr2, Sn, Se1, Se2, Se3, Se4 and Se5, a coarser mesh of k-points may change the gradient by up to a quarter, or by 0.04 × 10²¹ V/m² where it is small.", "Where the asymmetry is near 1, Vzz's sign and axis say little."]}, "run_times": {"this_property": ["r²SCAN+rVV10 single point with electric field gradients, 2 runs (18 atoms): 48 s (432 k-points) and 2.9 min (180 k-points) on 16 vCPUs."]}}